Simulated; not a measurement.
{"formula": "Sr2Ge2Sb", "space_group": "P4/mbm", "property": "Mössbauer parameters", "of": {"nucleus": "121Sb"}, "method": {"name": "r²SCAN+rVV10", "program": "dft", "known_error": "In our tests its isomer shifts missed 16 measured ones by 0.5 mm/s on average, and its quadrupole couplings missed 83 measured ones of various elements, three of them Sb's, by 10% in the median."}, "notes": ["The parameters are for atoms at rest. Velocities are for the γ ray of 37.13 keV. The coupling is eQVzz, for the ground level's tabulated quadrupole moment Q of −543 mb (Stone, IAEA, INDC(NDS)-0833, 2021).", "The isomer shift is against InSb, from the density at the nucleus by a straight line that is fitted to the measured shifts of 16 sites. In our tests that line put InSb itself at +0.47 mm/s, and not at zero. How well it ranks similar crystals hasn't been tested.", "Spin–orbit coupling is left out, which can move the gradients at and beside Sb. In our tests it moved some heavy elements' by next to nothing, and Bi's in Bi₂Se₃ by over half."], "structure": {"cell": {"a": 7.734, "c": 4.617}, "sites": [["Sr", "4g", 0.1806, 0.6806, 0], ["Ge", "4h", 0.3854, 0.8854, 0.5], ["Sb", "2b", 0, 0, 0.5]], "relaxed_in": "r²SCAN+rVV10", "starting_structure": "a calculated one from the Alexandria database"}, "values": {"sites": {"Sb": {"isomer_shift_mm_per_s": -2.19, "quadrupole_coupling_mm_per_s": 16.11, "Vzz_1e21_V_per_m2": -36.7, "asymmetry": 0, "Vzz_axis": "along c"}}}, "ground_state": {"method": "r²SCAN+rVV10", "program": "dft", "energy_above_hull_meV_per_atom": 127, "magnetic_order": "none"}, "notes_on_the_results": {"notes": ["By Löwdin's projections, Sb's valence shell holds 1.64 s and 3.23 p electrons, of which the p orbital along the axis of Vzz holds 1.35 electrons, and the two across it 0.94 each on average. These counts move charge from anions to cations, so they compare only between sites with like neighbours, and to about 0.03 electron. In our tests such counts followed large changes of a gradient, but not always those of about 10%. In a few test crystals an s electron was worth about −19 mm/s of shift, and a p electron +1."]}, "run_times": {"this_property": ["r²SCAN+rVV10 single point with electric field gradients, 2 runs (10 atoms): 14 s (648 k-points) and 25 s (1,408 k-points) on 16 vCPUs (Intel Xeon).", "r²SCAN+rVV10 single point (10 atoms, 350 k-points): 44 s on 4 vCPUs (Intel Xeon).", "Together these used 13 vCPU-minutes."]}}